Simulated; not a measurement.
{"formula": "Tl2GeSe3", "space_group": "P-1", "property": "point defect", "of": {"defect": "Se vacancy", "site": ["Se", "2i", 0.2357, 0.7755, 0.0794]}, "method": {"name": "HSE06 supercell at one k-point, with the atoms held where r²SCAN+rVV10 left them after a search in PBEsol, and corrected for its size", "program": "VASP 6.6.1, with our DFT code for the band gap and the permittivities, and pydefect 0.10.1 for the correction", "known_error": "Seven anion vacancies' levels were 0.5 eV from measured ones on average."}, "notes": ["The remaining notes are on the crystal's structure and ground state.", "The gap in r²SCAN+rVV10 is typically 20 to 30% too narrow, by our tests."], "caution": "Some of these results are doubtful; see the notes after them.", "structure": {"cell": {"a": 6.893, "b": 6.885, "c": 8.728, "alpha": 91.09, "beta": 110.97, "gamma": 113.61}, "sites": [["Tl", "2i", 0.1126, 0.4422, 0.3322], ["Tl", "2i", 0.2503, 0.1778, 0.8938], ["Ge", "2i", 0.4318, 0.0483, 0.3126], ["Se", "2i", 0.2245, 0.9656, 0.4932], ["Se", "2i", 0.2357, 0.7755, 0.0794], ["Se", "2i", 0.4842, 0.6025, 0.7353]], "relaxed_in": "r²SCAN+rVV10", "starting_structure": "a calculated one from the Materials Project"}, "values": {"host_band_gap_eV": 1.6, "stable_charges": [2, 0], "further_charges_may_be_stable": true, "transition_levels": [{"charges": "+2/0", "above_valence_band_eV": 0.18, "below_conduction_band_eV": 1.41}]}, "ground_state": {"method": "r²SCAN+rVV10", "program": "our DFT code", "energy_above_hull_meV_per_atom": 0, "magnetic_order": "none"}, "notes_on_the_results": {"notes": ["From another starting structure this defect rearranged the whole cell, so a lower form exists, its energies are upper limits, and its levels may be wrong.", "Charges from +2 to 0 were calculated, in a supercell of 48 atoms whose images lie 11.2 Å apart. There, at one mean-value k-point, away from Γ, VASP relaxed seven defect structures with PBEsol, and then, with r²SCAN+rVV10, the best at each charge that the defect held. A relaxation stops, often at its first step in the second functional, once it is predicted to gain under 4 meV more in the first or 8 meV in the second, and that gain is counted. One that runs out of steps may have up to 50 meV left. The size correction (after Kumagai and Oba) uses a static permittivity of 15 to 28 by axis. Of three sites it is on the one that is lowest at a charge of +2, by 0.01 and 0.52 eV in PBEsol. Its other charges were started only there, and on another site its levels may differ.", "VASP then ran HSE06 on three of the defect's structures and on the perfect cell, with the atoms held. Those are the states that were stable in r²SCAN or might become so, and the hybrid hasn't tested any other charge. The valence-band top is the perfect cell's highest level, moved by r²SCAN's step from its k-point to the true top, and the gap of 1.6 eV is HSE06's by our DFT code. These values leave out spin–orbit coupling, which narrows the ground state's gap by 0.04 eV.", "As the Fermi level rises through the gap, the defect's charge goes from +2 to 0. (+2/0) lies 0.18 eV above the valence-band top and 1.41 eV below the conduction-band bottom. It takes more than one electron at once, but there the charge +1 lies 0.05 eV higher, so near that a negative U isn't shown. No negative state was found to be stable in the gap.", "Counting from the valence-band top, the study from r²SCAN+rVV10's energies, in the same gap, has (+2/0) at 0.04 eV.", "At a charge of +2, its nearest Ge (at first 2.31 Å away) moves about 0.65 Å outwards. At a charge of 0, its nearest Ge (at first 2.31 Å away) moves about 0.45 Å inwards.", "No run was made at a negative charge, since the search stops where PBEsol shows no level of the defect's own for more electrons, so such a state isn't ruled out. That near the valence-band top, and at so high a charge, (+2/0) may not lie in the gap at all, given the error of the correction for the cell's size.", "The remark that a lower form exists rests on a run at a charge of −2, beyond the charges that were calculated here. So a further charge may be stable, but that doesn't show a lower form at any of these."]}, "run_times": {"this_property": ["Our DFT code, r²SCAN single point (12 atoms, 36 k-points): 15 s on 4 vCPUs (AMD EPYC).", "Our DFT code, r²SCAN single point (12 atoms, 120 k-points): 12 s on 16 vCPUs (AMD EPYC).", "Our DFT code, r²SCAN single point with band energies, 3 runs (12 atoms, 36 k-points): from 11 s (bands at 75 k-points) to 15 s (bands at 106 k-points) on 16 vCPUs (AMD EPYC), summing to 39 s.", "Our DFT code, HSE06 single point with band energies (12 atoms, 48 k-points, bands at 5 k-points): 2.6 min on 32 vCPUs (Intel Xeon).", "Our DFT code, r²SCAN single point with band energies (12 atoms, 60 k-points, bands at 4 k-points): 34 s on 4 vCPUs (Intel Xeon).", "Our DFT code, r²SCAN DFPT Γ-point phonons, permittivity and Born charges with their ground state (12 atoms, 80 k-points, 180-point k-mesh for the density and further k-points of its own for the field's response): 2.4 min on 16 vCPUs (AMD EPYC).", "Our DFT code, r²SCAN DFPT Γ-point phonons with their ground state (12 atoms, 280 k-points): 3.2 min on 16 vCPUs (AMD EPYC).", "pydefect, finite-size charge corrections, 10 runs: 2 to 4 s each on 4 vCPUs, summing to 26 s.", "Its runs, timed or not, include those on the perfect crystal, and the semilocal search for the defect's structures."]}}